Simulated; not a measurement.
{"material": "amorphous Mo₅₆Fe₂₇Zr₁₁W₆", "nominal_atomic_percent": {"Fe": 27.0, "Mo": 56.0, "W": 6.0, "Zr": 11.0}, "how_its_cells_were_made": "The learned potential PET-OMat-S 1.0 cooled 6 melts of about 100 atoms (starting temperature 2100 to 2400 K) at 16 to 19 K/ps, with its pressure corrected to DFT's, to 45% of their starting temperature, and then to 300 K in a few ps. VASP, in r²SCAN at one k-point, with collinear spin from a ferromagnetic start, then relaxed each glass's atoms and volume at 0 K. So fast a quench leaves more disorder than a real glass has, and the composition may really crystallise or unmix.", "cell": "Number 1 of 6. One cell's values scatter about the glass's.", "atoms_in_the_cell": {"Fe": 27, "Mo": 56, "W": 6, "Zr": 11}, "structure": {"method": "A learned potential's quench, relaxed in r²SCAN by VASP.", "cubic_cell_side_angstrom": 11.607, "positions_angstrom": {"Fe": [[2.84, 10.03, 4.41], [10.26, 10.47, 5.53], [11.3, 10.49, 0.21], [10.6, 5.85, 1.5], [1.43, 10.74, 2.2], [3.38, 0.13, 6.08], [4.4, 2.63, 4.83], [7.92, 2.86, 7.24], [7.13, 1.96, 5.16], [3.22, 9.38, 9.26], [5.91, 1.39, 3.21], [9.78, 1.78, 8.45], [3.52, 2.95, 8.0], [3.34, 5.62, 1.67], [4.44, 5.26, 8.44], [6.92, 11.5, 10.85], [6.34, 5.41, 10.1], [2.07, 2.25, 10.28], [10.77, 3.99, 3.2], [8.51, 3.74, 9.69], [6.48, 3.82, 3.54], [8.42, 4.81, 2.43], [9.27, 6.87, 6.34], [1.44, 7.4, 9.94], [5.98, 3.41, 8.86], [2.21, 3.65, 3.52], [0.18, 1.24, 0.7]], "Mo": [[2.65, 7.51, 5.16], [0.69, 9.69, 9.28], [11.23, 8.4, 1.95], [2.66, 0.22, 8.38], [2.43, 11.34, 11.08], [0.15, 0.57, 9.9], [7.42, 1.32, 9.22], [8.45, 7.53, 1.87], [7.2, 5.52, 7.44], [9.61, 10.94, 9.57], [11.45, 0.07, 7.37], [8.62, 2.19, 2.92], [5.57, 7.85, 8.77], [9.97, 3.31, 0.89], [4.21, 10.5, 2.25], [5.33, 7.74, 1.87], [1.14, 3.99, 1.0], [4.66, 1.2, 9.81], [10.79, 5.4, 10.47], [8.05, 0.01, 7.07], [4.86, 8.48, 4.35], [0.89, 11.53, 4.76], [1.9, 2.08, 5.75], [2.52, 1.75, 1.18], [4.39, 3.28, 2.22], [2.69, 7.19, 7.9], [8.67, 9.87, 0.58], [5.53, 11.18, 5.1], [8.49, 6.9, 8.92], [1.88, 9.04, 0.19], [3.22, 0.87, 3.53], [4.01, 9.31, 6.77], [5.44, 1.52, 7.12], [9.28, 8.67, 4.28], [5.77, 4.07, 6.12], [0.35, 8.84, 4.21], [4.94, 0.89, 0.87], [4.22, 5.51, 3.92], [7.35, 0.03, 1.71], [0.31, 4.16, 5.36], [2.81, 4.75, 6.11], [6.95, 7.64, 11.32], [1.2, 6.49, 0.52], [10.14, 6.32, 3.99], [7.67, 9.44, 9.42], [0.75, 2.49, 7.89], [11.18, 3.05, 10.2], [6.92, 9.46, 3.08], [8.43, 5.54, 11.57], [9.32, 1.06, 11.51], [0.39, 6.65, 6.08], [2.65, 8.1, 2.51], [9.86, 9.23, 7.58], [8.05, 11.28, 4.53], [1.17, 9.45, 6.72], [0.44, 1.87, 3.14]], "W": [[8.63, 4.23, 5.06], [5.56, 10.79, 8.27], [1.19, 5.96, 3.32], [11.22, 7.2, 8.4], [4.98, 6.66, 6.4], [6.02, 5.39, 1.31]], "Zr": [[10.14, 4.54, 7.61], [6.95, 2.88, 0.36], [7.09, 8.81, 6.46], [10.11, 1.81, 5.46], [7.05, 6.47, 4.27], [10.23, 11.23, 2.67], [5.06, 9.81, 11.23], [1.6, 4.89, 9.03], [10.21, 8.08, 10.93], [4.08, 3.83, 10.92], [3.92, 6.93, 10.87]]}}, "density": {"method": "The volume that VASP's r²SCAN gave after the learned potential's quench.", "known_error": "Against 31 measured amorphous metals it was 3% high on average, and its root-mean-square error in a change was 9%.", "g_per_cm3": 9.55}}